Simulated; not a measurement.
{"formula": "CsCuBrF2", "space_group": "Cmcm", "property": "electric field gradients and quadrupole couplings", "method": {"name": "r²SCAN+U (U = 3 eV on Cu)", "program": "dft", "known_error": "In our tests on 74 crystals, none a known magnet or with a U, 83 quadrupole couplings lay typically 10% from the measured ones, but small ones can be far off, and in four salts with nearly degenerate d orbitals Fe's Mössbauer splittings were mostly 1.6 to 3 times too large."}, "notes": ["The gradients are for atoms at rest. Vzz is the tensor's principal value of largest size. A coupling is the size of eQVzz/h, for the isotope's tabulated quadrupole moment Q (Stone, IAEA, INDC(NDS)-0833, 2021).", "The gradients are those of the magnetic state, whose order, uneven filling of the orbitals or slight distortion can give a site a gradient or an asymmetry that the structure's symmetry forbids. Where it makes a site's atoms differ, the largest is given. An NQR line leaves out the hyperfine field of that order, which would split it.", "The remaining notes are on the crystal's structure and ground state.", "In our tests on five chlorides and bromides, the gap in r²SCAN with a U was up to 1.5 eV too narrow. We have tested no fluoride, whose gap may be several eV too narrow.", "r²SCAN+U can choose the wrong magnetic order, or give one to a crystal that really has none."], "caution": "The crystal's structure or ground state is in some doubt; see the notes after the results.", "structure": {"cell": {"a": 4.002, "b": 13.923, "c": 7.818}, "sites": [["Cs", "4c", 0, 0.2681, 0.25], ["Cu", "4a", 0, 0, 0], ["Br", "4c", 0, 0.5298, 0.25], ["F", "8f", 0, 0.1284, 0.5389]], "relaxed_in": "r²SCAN+U (U = 3 eV on Cu)", "starting_structure": "a calculated one from the Alexandria database"}, "values": {"sites": {"Cs": {"Vzz_1e21_V_per_m2": 6.93, "asymmetry": 0.79, "isotope": "133Cs", "quadrupole_coupling_size_MHz": 0.575, "highest_NQR_line_MHz": 0.115}, "Cu": {"Vzz_1e21_V_per_m2": 12.6, "asymmetry": 0.01, "Vzz_axis": "towards a neighbouring F", "isotope": "63Cu", "quadrupole_coupling_size_MHz": 67.0, "highest_NQR_line_MHz": 33.5}, "Br": {"Vzz_1e21_V_per_m2": -21.0, "asymmetry": 0.15, "isotope": "79Br", "quadrupole_coupling_size_MHz": 157, "highest_NQR_line_MHz": 78.7}, "F": {"Vzz_1e21_V_per_m2": 12.1, "asymmetry": 0.01}}}, "ground_state": {"method": "r²SCAN+U", "program": "dft", "energy_above_hull_meV_per_atom": 58, "magnetic_order": "antiferromagnetic"}, "notes_on_the_results": {"notes": ["Among the atoms of Cu, Vzz lies along 2 different directions.", "By Löwdin's projections, Cu's d orbitals hold 9.25 electrons, and dxy + dx²−y² − (dxz + dyz)/2 − dz² is +0.72, with z along the axis of Vzz. These counts move charge from anions to cations, so they compare only between sites with like neighbours, and to about 0.03 electron. A positive imbalance makes Vzz more positive, but uneven p orbitals, which aren't counted, often outweigh it.", "The remaining notes are on the crystal's structure and ground state.", "The electrons with a U may settle in several states, and this is the lowest that a search found in this cell."]}, "run_times": {"this_property": ["r²SCAN+U single point with electric field gradients (10 atoms, 162 k-points, spin-polarised): 23 s on 16 vCPUs (Intel Xeon).", "r²SCAN+U single point (10 atoms, 162 k-points, spin-polarised): 50 s on 16 vCPUs (Intel Xeon).", "Together these used 19 vCPU-minutes."]}}